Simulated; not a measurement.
{"material": "amorphous Sc₂Ti₂O₇ on GaN", "family": "amorphous insulators on GaN and silicon carbide", "design": {"channel": "GaN", "host": "Ti", "guest": "Sc", "share": 0.5, "nitrogen": 0}, "what": "one periodic stack of amorphous Sc₂Ti₂O₇ and GaN(0001), with two interfaces", "formula": "Ga120Sc20Ti20H18N120O79", "method": "Quenched from the melt with the learned potential PET-MAD, and partly relaxed in r²SCAN with the channel's inner planes held. The barriers use this stack's line-up, HSE06 edges for the channel, and dielectric-dependent PBE0 edges for the vibrating glass. The channel is two mirrored halves, whose backs are capped with hydrogen and face each other across a gap.", "check_against_measurements": {"summary": "Barriers for holes were compared with 18 photoemission values from three groups, mostly of simple oxides on GaN. A change of insulator within one group's values was 0.63 eV off, against 1.03 eV for predicting no change, but among the metal oxides alone it was hardly better than predicting no change. Barriers for electrons failed the same check (1.6 eV off, no better than no change), and oxynitrides, the interface's own dipole and the other properties are unchecked.", "properties": {"barrier for holes": {"bar": "missed, with an error in a change of 0.63 eV, where 0.5 was allowed and predicting no change gives 1.03", "least_change_taken_as_resolved": "0.65 eV"}}, "failed": {"barrier for electrons": "an error in a change of 1.63 eV, against a bar of 0.50 and 1.60 for predicting no change"}}, "known_limit": "Against 12 measured cases on GaN and SiC, ten of this method's conduction edges were within about 0.8 eV, as often high as low. MgO's was about 3 eV too low, and that of an oxide of Al and Ti 1.5 eV too high. So a change in the barrier for electrons between insulators was no better than predicting none.", "caveats": ["By our own rule, a cell is partly crystallised if its cations' strongest Bragg peak is over half a perfect crystal's. Glassy ones have 0.15 to 0.4 of it, and some lie between.", "The hybrid's gaps of these glasses can miss those of real films by about 2 eV either way. Silica's is 9.9 eV against a measured 8.9 (Afanas'ev and Stesmans, 2000), and MgO's barriers on GaN are 2.3 eV for holes and 0.1 for electrons, against a measured 1.2 and 2.8 (Supardan and colleagues, 2019)."], "against_photoemission": "This very pair wasn't compared. In the check's TiO₂ on GaN, the insulator's conduction edge over the channel's valence edge is 0.53 eV above one group's measured value, and the barrier for holes is 0.34 eV above one group's measured value. This design may miss by another amount.", "quench_ps": 13.8, "partly_crystallised": false, "strongest_bragg_peak_of_the_cations": 0.292, "barriers_ev": {"electrons": 0.977, "holes": 0.953}, "r2scan_gap_at_one_k_point_ev": 2.359, "largest_force_left_ev_angstrom": 0.096, "structure_from_learned_potential": {"lattice_angstrom": [[9.567, 5.524, 0.0], [-9.567, 5.524, 0.0], [0.0, 0.0, 46.695]], "sites_fractional": [["Ga", 0.9989, 0.4974, 0.6001], ["Ga", 0.1591, 0.828, 0.6019], ["Ga", 0.9964, 0.9966, 0.6015], ["Ga", 0.1641, 0.3308, 0.5943], ["Ga", 0.3291, 0.6676, 0.5999], ["Ga", 0.3316, 0.1653, 0.6021], ["Ga", 0.5027, 0.4972, 0.602], ["Ga", 0.6632, 0.832, 0.598], ["Ga", 0.4982, 0.9987, 0.6009], ["Ga", 0.6635, 0.3288, 0.6014], ["Ga", 0.8314, 0.6651, 0.6008], ["Ga", 0.8299, 0.1646, 0.6022], ["N", 0.1633, 0.6661, 0.5861], ["N", 0.3276, 0.9957, 0.5886], ["N", 0.1628, 0.163, 0.5872], ["N", 0.3343, 0.4994, 0.5886], ["N", 0.496, 0.8316, 0.586], ["N", 0.4981, 0.3318, 0.5869], ["N", 0.6644, 0.6637, 0.5866], ["N", 0.8326, 0.9993, 0.5875], ["N", 0.6642, 0.1643, 0.5865], ["N", 0.8312, 0.4976, 0.588], ["N", 0.9972, 0.8317, 0.5869], ["N", 0.9974, 0.3301, 0.5864], ["Ga", 0.1662, 0.6673, 0.545], ["Ga", 0.3325, 0.9991, 0.5461], ["Ga", 0.1664, 0.1643, 0.5448], ["Ga", 0.3356, 0.5016, 0.545], ["Ga", 0.4995, 0.8339, 0.5447], ["Ga", 0.5001, 0.3331, 0.5456], ["Ga", 0.6666, 0.6659, 0.5451], ["Ga", 0.8339, 0.0007, 0.5455], ["Ga", 0.6662, 0.1664, 0.5454], ["Ga", 0.8325, 0.4995, 0.5457], ["Ga", 0.9999, 0.8329, 0.5454], ["Ga", 0.9979, 0.3327, 0.5445], ["N", 0.0, 0.5, 0.5315], ["N", 0.1667, 0.8333, 0.5315], ["N", 0.0, 0.0, 0.5315], ["N", 0.1667, 0.3333, 0.5315], ["N", 0.3333, 0.6667, 0.5315], ["N", 0.3333, 0.1667, 0.5315], ["N", 0.5, 0.5, 0.5315], ["N", 0.6667, 0.8333, 0.5315], ["N", 0.5, 0.0, 0.5315], ["N", 0.6667, 0.3333, 0.5315], ["N", 0.8333, 0.6667, 0.5315], ["N", 0.8333, 0.1667, 0.5315], ["Ga", 0.0, 0.5, 0.4896], ["Ga", 0.1667, 0.8333, 0.4896], ["Ga", 0.0, 0.0, 0.4896], ["Ga", 0.1667, 0.3333, 0.4896], ["Ga", 0.3333, 0.6667, 0.4896], ["Ga", 0.3333, 0.1667, 0.4896], ["Ga", 0.5, 0.5, 0.4896], ["Ga", 0.6667, 0.8333, 0.4896], ["Ga", 0.5, 0.0, 0.4896], ["Ga", 0.6667, 0.3333, 0.4896], ["Ga", 0.8333, 0.6667, 0.4896], ["Ga", 0.8333, 0.1667, 0.4896], ["N", 0.1667, 0.6667, 0.4759], ["N", 0.3333, 1.0, 0.4759], ["N", 0.1667, 0.1667, 0.4759], ["N", 0.3333, 0.5, 0.4759], ["N", 0.5, 0.8333, 0.4759], ["N", 0.5, 0.3333, 0.4759], ["N", 0.6667, 0.6667, 0.4759], ["N", 0.8333, 1.0, 0.4759], ["N", 0.6667, 0.1667, 0.4759], ["N", 0.8333, 0.5, 0.4759], ["N", 0.0, 0.8333, 0.4759], ["N", 1.0, 0.3333, 0.4759], ["Ga", 0.1667, 0.6667, 0.434], ["Ga", 0.3333, 1.0, 0.434], ["Ga", 0.1667, 0.1667, 0.434], ["Ga", 0.3333, 0.5, 0.434], ["Ga", 0.5, 0.8333, 0.434], ["Ga", 0.5, 0.3333, 0.434], ["Ga", 0.6667, 0.6667, 0.434], ["Ga", 0.8333, 1.0, 0.434], ["Ga", 0.6667, 0.1667, 0.434], ["Ga", 0.8333, 0.5, 0.434], ["Ga", 0.0, 0.8333, 0.434], ["Ga", 1.0, 0.3333, 0.434], ["N", 0.0, 0.5, 0.4203], ["N", 0.1667, 0.8333, 0.4203], ["N", 0.0, 0.0, 0.4203], ["N", 0.1667, 0.3333, 0.4203], ["N", 0.3333, 0.6667, 0.4203], ["N", 0.3333, 0.1667, 0.4203], ["N", 0.5, 0.5, 0.4203], ["N", 0.6667, 0.8333, 0.4203], ["N", 0.5, 0.0, 0.4203], ["N", 0.6667, 0.3333, 0.4203], ["N", 0.8333, 0.6667, 0.4203], ["N", 0.8333, 0.1667, 0.4203], ["Ga", 0.0, 0.5, 0.3784], ["Ga", 0.1667, 0.8333, 0.3784], ["Ga", 0.0, 0.0, 0.3784], ["Ga", 0.1667, 0.3333, 0.3784], ["Ga", 0.3333, 0.6667, 0.3784], ["Ga", 0.3333, 0.1667, 0.3784], ["Ga", 0.5, 0.5, 0.3784], ["Ga", 0.6667, 0.8333, 0.3784], ["Ga", 0.5, 0.0, 0.3784], ["Ga", 0.6667, 0.3333, 0.3784], ["Ga", 0.8333, 0.6667, 0.3784], ["Ga", 0.8333, 0.1667, 0.3784], ["N", 0.1667, 0.6667, 0.3647], ["N", 0.3333, 1.0, 0.3647], ["N", 0.1667, 0.1667, 0.3647], ["N", 0.3333, 0.5, 0.3647], ["N", 0.5, 0.8333, 0.3647], ["N", 0.5, 0.3333, 0.3647], ["N", 0.6667, 0.6667, 0.3647], ["N", 0.8333, 1.0, 0.3647], ["N", 0.6667, 0.1667, 0.3647], ["N", 0.8333, 0.5, 0.3647], ["N", 0.0, 0.8333, 0.3647], ["N", 1.0, 0.3333, 0.3647], ["H", 0.3333, 1.0, 0.3428], ["H", 0.1667, 0.1667, 0.3428], ["H", 0.3333, 0.5, 0.3428], ["H", 0.5, 0.8333, 0.3428], ["H", 0.6667, 0.6667, 0.3428], ["H", 0.6667, 0.1667, 0.3428], ["H", 0.8333, 0.5, 0.3428], ["H", 0.0, 0.8333, 0.3428], ["H", 1.0, 0.3333, 0.3428], ["Ga", 0.0033, 0.4988, 0.9986], ["Ga", 0.1684, 0.8342, 0.0015], ["Ga", 0.0048, 0.0037, 0.0016], ["Ga", 0.1669, 0.3341, 0.0006], ["Ga", 0.3355, 0.6681, 0.0021], ["Ga", 0.3381, 0.1728, 0.0007], ["Ga", 0.5074, 0.5051, 0.9988], ["Ga", 0.6691, 0.8346, 0.0012], ["Ga", 0.5058, 0.0021, 0.0008], ["Ga", 0.6683, 0.3341, 0.9999], ["Ga", 0.837, 0.6715, 0.0001], ["Ga", 0.8361, 0.1699, 0.9986], ["N", 0.1677, 0.6668, 0.0142], ["N", 0.3369, 0.0032, 0.0128], ["N", 0.1706, 0.1698, 0.0147], ["N", 0.3378, 0.5006, 0.0127], ["N", 0.5026, 0.8339, 0.0151], ["N", 0.5041, 0.3387, 0.0143], ["N", 0.6703, 0.6686, 0.0142], ["N", 0.8358, 0.002, 0.0131], ["N", 0.6696, 0.1695, 0.0139], ["N", 0.8372, 0.503, 0.0121], ["N", 0.0023, 0.8354, 0.0147], ["N", 0.0024, 0.3352, 0.0143], ["Ga", 0.1661, 0.6659, 0.0558], ["Ga", 0.3341, 0.0007, 0.0554], ["Ga", 0.1674, 0.1673, 0.056], ["Ga", 0.3343, 0.4995, 0.0552], ["Ga", 0.5005, 0.8335, 0.0562], ["Ga", 0.5008, 0.3345, 0.0556], ["Ga", 0.6669, 0.6664, 0.0557], ["Ga", 0.8337, 0.0008, 0.0553], ["Ga", 0.6676, 0.1674, 0.0554], ["Ga", 0.8342, 0.5004, 0.0548], ["Ga", 0.9999, 0.8334, 0.056], ["Ga", 0.0001, 0.3336, 0.0555], ["N", 0.0, 0.5, 0.0693], ["N", 0.1667, 0.8333, 0.0693], ["N", 0.0, 0.0, 0.0693], ["N", 0.1667, 0.3333, 0.0693], ["N", 0.3333, 0.6667, 0.0693], ["N", 0.3333, 0.1667, 0.0693], ["N", 0.5, 0.5, 0.0693], ["N", 0.6667, 0.8333, 0.0693], ["N", 0.5, 0.0, 0.0693], ["N", 0.6667, 0.3333, 0.0693], ["N", 0.8333, 0.6667, 0.0693], ["N", 0.8333, 0.1667, 0.0693], ["Ga", 0.0, 0.5, 0.1112], ["Ga", 0.1667, 0.8333, 0.1112], ["Ga", 0.0, 0.0, 0.1112], ["Ga", 0.1667, 0.3333, 0.1112], ["Ga", 0.3333, 0.6667, 0.1112], ["Ga", 0.3333, 0.1667, 0.1112], ["Ga", 0.5, 0.5, 0.1112], ["Ga", 0.6667, 0.8333, 0.1112], ["Ga", 0.5, 0.0, 0.1112], ["Ga", 0.6667, 0.3333, 0.1112], ["Ga", 0.8333, 0.6667, 0.1112], ["Ga", 0.8333, 0.1667, 0.1112], ["N", 0.1667, 0.6667, 0.1249], ["N", 0.3333, 1.0, 0.1249], ["N", 0.1667, 0.1667, 0.1249], ["N", 0.3333, 0.5, 0.1249], ["N", 0.5, 0.8333, 0.1249], ["N", 0.5, 0.3333, 0.1249], ["N", 0.6667, 0.6667, 0.1249], ["N", 0.8333, 1.0, 0.1249], ["N", 0.6667, 0.1667, 0.1249], ["N", 0.8333, 0.5, 0.1249], ["N", 0.0, 0.8333, 0.1249], ["N", 1.0, 0.3333, 0.1249], ["Ga", 0.1667, 0.6667, 0.1669], ["Ga", 0.3333, 1.0, 0.1669], ["Ga", 0.1667, 0.1667, 0.1669], ["Ga", 0.3333, 0.5, 0.1669], ["Ga", 0.5, 0.8333, 0.1669], ["Ga", 0.5, 0.3333, 0.1669], ["Ga", 0.6667, 0.6667, 0.1669], ["Ga", 0.8333, 1.0, 0.1669], ["Ga", 0.6667, 0.1667, 0.1669], ["Ga", 0.8333, 0.5, 0.1669], ["Ga", 0.0, 0.8333, 0.1669], ["Ga", 1.0, 0.3333, 0.1669], ["N", 0.0, 0.5, 0.1806], ["N", 0.1667, 0.8333, 0.1806], ["N", 0.0, 0.0, 0.1806], ["N", 0.1667, 0.3333, 0.1806], ["N", 0.3333, 0.6667, 0.1806], ["N", 0.3333, 0.1667, 0.1806], ["N", 0.5, 0.5, 0.1806], ["N", 0.6667, 0.8333, 0.1806], ["N", 0.5, 0.0, 0.1806], ["N", 0.6667, 0.3333, 0.1806], ["N", 0.8333, 0.6667, 0.1806], ["N", 0.8333, 0.1667, 0.1806], ["Ga", 0.0, 0.5, 0.2225], ["Ga", 0.1667, 0.8333, 0.2225], ["Ga", 0.0, 0.0, 0.2225], ["Ga", 0.1667, 0.3333, 0.2225], ["Ga", 0.3333, 0.6667, 0.2225], ["Ga", 0.3333, 0.1667, 0.2225], ["Ga", 0.5, 0.5, 0.2225], ["Ga", 0.6667, 0.8333, 0.2225], ["Ga", 0.5, 0.0, 0.2225], ["Ga", 0.6667, 0.3333, 0.2225], ["Ga", 0.8333, 0.6667, 0.2225], ["Ga", 0.8333, 0.1667, 0.2225], ["N", 0.1667, 0.6667, 0.2362], ["N", 0.3333, 1.0, 0.2362], ["N", 0.1667, 0.1667, 0.2362], ["N", 0.3333, 0.5, 0.2362], ["N", 0.5, 0.8333, 0.2362], ["N", 0.5, 0.3333, 0.2362], ["N", 0.6667, 0.6667, 0.2362], ["N", 0.8333, 1.0, 0.2362], ["N", 0.6667, 0.1667, 0.2362], ["N", 0.8333, 0.5, 0.2362], ["N", 0.0, 0.8333, 0.2362], ["N", 1.0, 0.3333, 0.2362], ["H", 0.3333, 1.0, 0.258], ["H", 0.1667, 0.1667, 0.258], ["H", 0.3333, 0.5, 0.258], ["H", 0.5, 0.8333, 0.258], ["H", 0.6667, 0.6667, 0.258], ["H", 0.6667, 0.1667, 0.258], ["H", 0.8333, 0.5, 0.258], ["H", 0.0, 0.8333, 0.258], ["H", 1.0, 0.3333, 0.258], ["O", 0.3308, 0.1889, 0.6399], ["O", 0.3785, 0.0124, 0.7247], ["O", 0.349, 0.2121, 0.9616], ["O", 0.2712, 0.767, 0.8653], ["O", 0.3811, 0.5095, 0.804], ["O", 0.8094, 0.7989, 0.6853], ["O", 0.5709, 0.749, 0.9095], ["O", 0.7702, 0.809, 0.7987], ["O", 0.8447, 0.7176, 0.9606], ["Ti", 0.518, 0.5188, 0.7776], ["Sc", 0.4863, 0.8461, 0.88], ["O", 0.8264, 0.1768, 0.6402], ["Ti", 0.3747, 0.2586, 0.8823], ["O", 0.6444, 0.8071, 0.9614], ["O", 0.0245, 0.497, 0.9594], ["Sc", 0.1659, 0.659, 0.937], ["O", 0.7909, 0.059, 0.7871], ["Sc", 0.2152, 0.0518, 0.8345], ["Ti", 0.7679, 0.3653, 0.7586], ["O", 0.0345, 0.5029, 0.6381], ["O", 0.6334, 0.8065, 0.6373], ["O", 0.8238, 0.3766, 0.7943], ["Sc", 0.7994, 0.4854, 0.8258], ["Ti", 0.1353, 0.579, 0.8676], ["Sc", 0.1492, 0.0801, 0.7769], ["O", 0.8213, 0.3121, 0.9047], ["O", 0.8087, 0.2318, 0.7381], ["O", 0.5783, 0.2384, 0.7512], ["O", 0.6579, 0.5105, 0.7938], ["Ti", 0.6913, 0.6989, 0.9358], ["O", 0.8282, 0.5394, 0.747], ["Sc", 0.5847, 0.067, 0.7263], ["O", 0.0053, 0.9793, 0.6409], ["O", 0.4252, 0.3741, 0.7537], ["Ti", 0.6567, 0.6848, 0.659], ["O", 0.2486, 0.5066, 0.7286], ["O", 0.5351, 0.5063, 0.6422], ["O", 0.8563, 0.9638, 0.8568], ["Sc", 0.8695, 0.6355, 0.8891], ["O", 0.5467, 0.5231, 0.9585], ["O", 0.1884, 0.1931, 0.8632], ["O", 0.5438, 0.6971, 0.6866], ["Sc", 0.4816, 0.8262, 0.664], ["O", 0.2366, 0.1145, 0.7369], ["O", 0.1524, 0.3139, 0.961], ["Ti", 0.8943, 0.1377, 0.7536], ["O", 0.9404, 0.6926, 0.8049], ["O", 0.7593, 0.6444, 0.8551], ["O", 0.4385, 0.4142, 0.8605], ["Sc", 0.2249, 0.8999, 0.8891], ["O", 0.1111, 0.786, 0.6418], ["Sc", 0.9639, 0.315, 0.9327], ["O", 0.0231, 0.0126, 0.8123], ["O", 0.8465, 0.1879, 0.9607], ["Ti", 0.1473, 0.6507, 0.6587], ["O", 0.0461, 0.0121, 0.9624], ["Ti", 0.4893, 0.8254, 0.9437], ["Ti", 0.9727, 0.838, 0.6626], ["Sc", 0.8315, 0.699, 0.7692], ["O", 0.3286, 0.3122, 0.9155], ["O", 0.3672, 0.8343, 0.9159], ["O", 0.5021, 0.7182, 0.852], ["O", 0.1851, 0.7543, 0.7448], ["Ti", 0.2054, 0.6379, 0.7181], ["O", 0.1404, 0.8106, 0.9621], ["Ti", 0.0241, 0.8561, 0.9408], ["O", 0.5232, 0.976, 0.9625], ["O", 0.6281, 0.6869, 0.755], ["O", 0.0834, 0.2211, 0.758], ["O", 0.6075, 0.0461, 0.8781], ["Sc", 0.8925, 0.8195, 0.8318], ["O", 0.3121, 0.7562, 0.69], ["Sc", 0.4835, 0.3119, 0.6625], ["O", 0.6338, 0.9887, 0.6913], ["Ti", 0.6639, 0.2305, 0.885], ["O", 0.0595, 0.2802, 0.8253], ["O", 0.6363, 0.3308, 0.9611], ["O", 0.6683, 0.5601, 0.9091], ["O", 0.0618, 0.5644, 0.6936], ["O", 0.2369, 0.5094, 0.849], ["Sc", 0.2573, 0.3358, 0.7303], ["O", 0.5568, 0.2146, 0.6946], ["Sc", 0.9023, 0.0921, 0.8238], ["O", 0.5285, 0.2657, 0.9053], ["Sc", 0.1389, 0.7723, 0.7876], ["O", 0.127, 0.5225, 0.9039], ["O", 0.5119, 0.9936, 0.6401], ["Sc", 0.6697, 0.1582, 0.6608], ["O", 0.0656, 0.8891, 0.8617], ["Ti", 0.1688, 0.1896, 0.939], ["O", 0.8248, 0.6871, 0.6403], ["O", 0.1525, 0.008, 0.9155], ["Sc", 0.9976, 0.0138, 0.8873], ["Sc", 0.5762, 0.6112, 0.8734], ["O", 0.2238, 0.6735, 0.8074], ["O", 0.3162, 0.6834, 0.6389], ["Ti", 0.1777, 0.9161, 0.7282], ["Ti", 0.2363, 0.3371, 0.8335], ["O", 0.2384, 0.9699, 0.7985], ["O", 0.3484, 0.0832, 0.8676], ["O", 0.8715, 0.8217, 0.9123], ["O", 0.3832, 0.3141, 0.7002], ["Ti", 0.4371, 0.2126, 0.725], ["O", 0.0562, 0.733, 0.9117], ["O", 0.6432, 0.3074, 0.6403], ["O", 0.691, 0.332, 0.8532], ["O", 0.3387, 0.6825, 0.962], ["O", 0.2748, 0.2295, 0.8091], ["Ti", 0.5105, 0.3452, 0.941], ["Ti", 0.6549, 0.8589, 0.7784], ["O", 0.5076, 0.8031, 0.7994], ["O", 0.9631, 0.5635, 0.8591], ["O", 0.0389, 0.8697, 0.7579], ["O", 0.8568, 0.983, 0.7359], ["Ti", 0.3638, 0.6543, 0.8207], ["Sc", 0.6829, 0.8472, 0.7133], ["O", 0.5908, 0.9085, 0.745], ["O", 0.0303, 0.1717, 0.9144], ["O", 0.0907, 0.8759, 0.6952]]}, "structure_after_r2scan": {"lattice_angstrom": [[9.567, 5.524, 0.0], [-9.567, 5.524, 0.0], [0.0, 0.0, 46.695]], "sites_fractional": [["Ga", 0.0001, 0.4971, 0.6002], ["Ga", 0.16, 0.8275, 0.6018], ["Ga", 0.9978, 0.9965, 0.6016], ["Ga", 0.165, 0.3308, 0.5948], ["Ga", 0.3301, 0.6676, 0.5999], ["Ga", 0.3327, 0.1653, 0.6021], ["Ga", 0.5043, 0.4971, 0.6021], ["Ga", 0.6641, 0.8315, 0.5982], ["Ga", 0.4993, 0.9984, 0.6011], ["Ga", 0.6643, 0.3283, 0.6015], ["Ga", 0.8327, 0.6653, 0.6008], ["Ga", 0.8308, 0.1641, 0.6023], ["N", 0.1643, 0.6659, 0.586], ["N", 0.3288, 0.9955, 0.5886], ["N", 0.1639, 0.1631, 0.5872], ["N", 0.3355, 0.4992, 0.5887], ["N", 0.4973, 0.8315, 0.5861], ["N", 0.4994, 0.3319, 0.5869], ["N", 0.6656, 0.6637, 0.5866], ["N", 0.8336, 0.9987, 0.5875], ["N", 0.6652, 0.1639, 0.5865], ["N", 0.8323, 0.4975, 0.5881], ["N", 0.9983, 0.8318, 0.5868], ["N", 0.9982, 0.3299, 0.5865], ["Ga", 0.1662, 0.6673, 0.545], ["Ga", 0.3327, 0.999, 0.5462], ["Ga", 0.1664, 0.1645, 0.5449], ["Ga", 0.3357, 0.5015, 0.5452], ["Ga", 0.4997, 0.8341, 0.5449], ["Ga", 0.5004, 0.3332, 0.5456], ["Ga", 0.6668, 0.6659, 0.5451], ["Ga", 0.834, 0.0006, 0.5456], ["Ga", 0.6663, 0.1664, 0.5455], ["Ga", 0.8326, 0.4995, 0.5459], ["Ga", 1.0, 0.833, 0.5454], ["Ga", 0.998, 0.3326, 0.5446], ["N", 0.0, 0.5, 0.5315], ["N", 0.1667, 0.8333, 0.5315], ["N", 0.0, 0.0, 0.5315], ["N", 0.1667, 0.3333, 0.5315], ["N", 0.3333, 0.6667, 0.5315], ["N", 0.3333, 0.1667, 0.5315], ["N", 0.5, 0.5, 0.5315], ["N", 0.6667, 0.8333, 0.5315], ["N", 0.5, 0.0, 0.5315], ["N", 0.6667, 0.3333, 0.5315], ["N", 0.8333, 0.6667, 0.5315], ["N", 0.8333, 0.1667, 0.5315], ["Ga", 0.0, 0.5, 0.4896], ["Ga", 0.1667, 0.8333, 0.4896], ["Ga", 0.0, 0.0, 0.4896], ["Ga", 0.1667, 0.3333, 0.4896], ["Ga", 0.3333, 0.6667, 0.4896], ["Ga", 0.3333, 0.1667, 0.4896], ["Ga", 0.5, 0.5, 0.4896], ["Ga", 0.6667, 0.8333, 0.4896], ["Ga", 0.5, 0.0, 0.4896], ["Ga", 0.6667, 0.3333, 0.4896], ["Ga", 0.8333, 0.6667, 0.4896], ["Ga", 0.8333, 0.1667, 0.4896], ["N", 0.1667, 0.6667, 0.4759], ["N", 0.3333, 1.0, 0.4759], ["N", 0.1667, 0.1667, 0.4759], ["N", 0.3333, 0.5, 0.4759], ["N", 0.5, 0.8333, 0.4759], ["N", 0.5, 0.3333, 0.4759], ["N", 0.6667, 0.6667, 0.4759], ["N", 0.8333, 1.0, 0.4759], ["N", 0.6667, 0.1667, 0.4759], ["N", 0.8333, 0.5, 0.4759], ["N", 0.0, 0.8333, 0.4759], ["N", 1.0, 0.3333, 0.4759], ["Ga", 0.1667, 0.6667, 0.434], ["Ga", 0.3333, 1.0, 0.434], ["Ga", 0.1667, 0.1667, 0.434], ["Ga", 0.3333, 0.5, 0.434], ["Ga", 0.5, 0.8333, 0.434], ["Ga", 0.5, 0.3333, 0.434], ["Ga", 0.6667, 0.6667, 0.434], ["Ga", 0.8333, 1.0, 0.434], ["Ga", 0.6667, 0.1667, 0.434], ["Ga", 0.8333, 0.5, 0.434], ["Ga", 0.0, 0.8333, 0.434], ["Ga", 1.0, 0.3333, 0.434], ["N", 0.0, 0.5, 0.4203], ["N", 0.1667, 0.8333, 0.4203], ["N", 0.0, 0.0, 0.4203], ["N", 0.1667, 0.3333, 0.4203], ["N", 0.3333, 0.6667, 0.4203], ["N", 0.3333, 0.1667, 0.4203], ["N", 0.5, 0.5, 0.4203], ["N", 0.6667, 0.8333, 0.4203], ["N", 0.5, 0.0, 0.4203], ["N", 0.6667, 0.3333, 0.4203], ["N", 0.8333, 0.6667, 0.4203], ["N", 0.8333, 0.1667, 0.4203], ["Ga", 0.0, 0.5, 0.3784], ["Ga", 0.1667, 0.8333, 0.3784], ["Ga", 0.0, 0.0, 0.3784], ["Ga", 0.1667, 0.3333, 0.3784], ["Ga", 0.3333, 0.6667, 0.3784], ["Ga", 0.3333, 0.1667, 0.3784], ["Ga", 0.5, 0.5, 0.3784], ["Ga", 0.6667, 0.8333, 0.3784], ["Ga", 0.5, 0.0, 0.3784], ["Ga", 0.6667, 0.3333, 0.3784], ["Ga", 0.8333, 0.6667, 0.3784], ["Ga", 0.8333, 0.1667, 0.3784], ["N", 0.1667, 0.6667, 0.3647], ["N", 0.3333, 1.0, 0.3647], ["N", 0.1667, 0.1667, 0.3647], ["N", 0.3333, 0.5, 0.3647], ["N", 0.5, 0.8333, 0.3647], ["N", 0.5, 0.3333, 0.3647], ["N", 0.6667, 0.6667, 0.3647], ["N", 0.8333, 1.0, 0.3647], ["N", 0.6667, 0.1667, 0.3647], ["N", 0.8333, 0.5, 0.3647], ["N", 0.0, 0.8333, 0.3647], ["N", 1.0, 0.3333, 0.3647], ["H", 0.3333, 1.0, 0.3428], ["H", 0.1667, 0.1667, 0.3428], ["H", 0.3333, 0.5, 0.3428], ["H", 0.5, 0.8333, 0.3428], ["H", 0.6667, 0.6667, 0.3428], ["H", 0.6667, 0.1667, 0.3428], ["H", 0.8333, 0.5, 0.3428], ["H", 0.0, 0.8333, 0.3428], ["H", 1.0, 0.3333, 0.3428], ["Ga", 0.0026, 0.4991, 0.9987], ["Ga", 0.1663, 0.8336, 0.0009], ["Ga", 0.0041, 0.0031, 0.0013], ["Ga", 0.1651, 0.3335, 0.0006], ["Ga", 0.3339, 0.6679, 0.0019], ["Ga", 0.3362, 0.1725, 0.0009], ["Ga", 0.5053, 0.5047, 0.999], ["Ga", 0.6674, 0.8338, 0.0012], ["Ga", 0.5043, 0.0019, 0.0006], ["Ga", 0.6662, 0.3339, 0.9998], ["Ga", 0.835, 0.6711, 0.9999], ["Ga", 0.8339, 0.1698, 0.9982], ["N", 0.1665, 0.6671, 0.0141], ["N", 0.3351, 0.0024, 0.0127], ["N", 0.1689, 0.1697, 0.0147], ["N", 0.3356, 0.5004, 0.0128], ["N", 0.5013, 0.8338, 0.015], ["N", 0.5025, 0.3383, 0.0145], ["N", 0.669, 0.6684, 0.0143], ["N", 0.8351, 0.0023, 0.0128], ["N", 0.6683, 0.1694, 0.0137], ["N", 0.836, 0.5029, 0.012], ["N", 0.0011, 0.835, 0.0146], ["N", 0.0005, 0.3346, 0.0141], ["Ga", 0.166, 0.6662, 0.0557], ["Ga", 0.3337, 0.0005, 0.0552], ["Ga", 0.1671, 0.1673, 0.056], ["Ga", 0.3339, 0.4995, 0.0552], ["Ga", 0.5003, 0.8335, 0.0561], ["Ga", 0.5006, 0.3344, 0.0556], ["Ga", 0.6668, 0.6665, 0.0557], ["Ga", 0.8336, 0.001, 0.0551], ["Ga", 0.6674, 0.1674, 0.0553], ["Ga", 0.8339, 0.5004, 0.0547], ["Ga", 0.9998, 0.8333, 0.0559], ["Ga", 0.9998, 0.3334, 0.0554], ["N", 0.0, 0.5, 0.0693], ["N", 0.1667, 0.8333, 0.0693], ["N", 0.0, 0.0, 0.0693], ["N", 0.1667, 0.3333, 0.0693], ["N", 0.3333, 0.6667, 0.0693], ["N", 0.3333, 0.1667, 0.0693], ["N", 0.5, 0.5, 0.0693], ["N", 0.6667, 0.8333, 0.0693], ["N", 0.5, 0.0, 0.0693], ["N", 0.6667, 0.3333, 0.0693], ["N", 0.8333, 0.6667, 0.0693], ["N", 0.8333, 0.1667, 0.0693], ["Ga", 0.0, 0.5, 0.1112], ["Ga", 0.1667, 0.8333, 0.1112], ["Ga", 0.0, 0.0, 0.1112], ["Ga", 0.1667, 0.3333, 0.1112], ["Ga", 0.3333, 0.6667, 0.1112], ["Ga", 0.3333, 0.1667, 0.1112], ["Ga", 0.5, 0.5, 0.1112], ["Ga", 0.6667, 0.8333, 0.1112], ["Ga", 0.5, 0.0, 0.1112], ["Ga", 0.6667, 0.3333, 0.1112], ["Ga", 0.8333, 0.6667, 0.1112], ["Ga", 0.8333, 0.1667, 0.1112], ["N", 0.1667, 0.6667, 0.1249], ["N", 0.3333, 1.0, 0.1249], ["N", 0.1667, 0.1667, 0.1249], ["N", 0.3333, 0.5, 0.1249], ["N", 0.5, 0.8333, 0.1249], ["N", 0.5, 0.3333, 0.1249], ["N", 0.6667, 0.6667, 0.1249], ["N", 0.8333, 1.0, 0.1249], ["N", 0.6667, 0.1667, 0.1249], ["N", 0.8333, 0.5, 0.1249], ["N", 0.0, 0.8333, 0.1249], ["N", 1.0, 0.3333, 0.1249], ["Ga", 0.1667, 0.6667, 0.1669], ["Ga", 0.3333, 1.0, 0.1669], ["Ga", 0.1667, 0.1667, 0.1669], ["Ga", 0.3333, 0.5, 0.1669], ["Ga", 0.5, 0.8333, 0.1669], ["Ga", 0.5, 0.3333, 0.1669], ["Ga", 0.6667, 0.6667, 0.1669], ["Ga", 0.8333, 1.0, 0.1669], ["Ga", 0.6667, 0.1667, 0.1669], ["Ga", 0.8333, 0.5, 0.1669], ["Ga", 0.0, 0.8333, 0.1669], ["Ga", 1.0, 0.3333, 0.1669], ["N", 0.0, 0.5, 0.1806], ["N", 0.1667, 0.8333, 0.1806], ["N", 0.0, 0.0, 0.1806], ["N", 0.1667, 0.3333, 0.1806], ["N", 0.3333, 0.6667, 0.1806], ["N", 0.3333, 0.1667, 0.1806], ["N", 0.5, 0.5, 0.1806], ["N", 0.6667, 0.8333, 0.1806], ["N", 0.5, 0.0, 0.1806], ["N", 0.6667, 0.3333, 0.1806], ["N", 0.8333, 0.6667, 0.1806], ["N", 0.8333, 0.1667, 0.1806], ["Ga", 0.0, 0.5, 0.2225], ["Ga", 0.1667, 0.8333, 0.2225], ["Ga", 0.0, 0.0, 0.2225], ["Ga", 0.1667, 0.3333, 0.2225], ["Ga", 0.3333, 0.6667, 0.2225], ["Ga", 0.3333, 0.1667, 0.2225], ["Ga", 0.5, 0.5, 0.2225], ["Ga", 0.6667, 0.8333, 0.2225], ["Ga", 0.5, 0.0, 0.2225], ["Ga", 0.6667, 0.3333, 0.2225], ["Ga", 0.8333, 0.6667, 0.2225], ["Ga", 0.8333, 0.1667, 0.2225], ["N", 0.1667, 0.6667, 0.2362], ["N", 0.3333, 1.0, 0.2362], ["N", 0.1667, 0.1667, 0.2362], ["N", 0.3333, 0.5, 0.2362], ["N", 0.5, 0.8333, 0.2362], ["N", 0.5, 0.3333, 0.2362], ["N", 0.6667, 0.6667, 0.2362], ["N", 0.8333, 1.0, 0.2362], ["N", 0.6667, 0.1667, 0.2362], ["N", 0.8333, 0.5, 0.2362], ["N", 0.0, 0.8333, 0.2362], ["N", 1.0, 0.3333, 0.2362], ["H", 0.3333, 1.0, 0.258], ["H", 0.1667, 0.1667, 0.258], ["H", 0.3333, 0.5, 0.258], ["H", 0.5, 0.8333, 0.258], ["H", 0.6667, 0.6667, 0.258], ["H", 0.6667, 0.1667, 0.258], ["H", 0.8333, 0.5, 0.258], ["H", 0.0, 0.8333, 0.258], ["H", 1.0, 0.3333, 0.258], ["O", 0.3328, 0.1893, 0.6398], ["O", 0.3828, 0.0116, 0.7246], ["O", 0.3431, 0.2116, 0.962], ["O", 0.2763, 0.7681, 0.8652], ["O", 0.3926, 0.5138, 0.8035], ["O", 0.8134, 0.7992, 0.6849], ["O", 0.5719, 0.7551, 0.9098], ["O", 0.7797, 0.8088, 0.7993], ["O", 0.842, 0.715, 0.9606], ["Ti", 0.5259, 0.5212, 0.777], ["Sc", 0.4923, 0.8504, 0.8809], ["O", 0.8276, 0.1731, 0.6403], ["Ti", 0.3724, 0.2582, 0.8829], ["O", 0.6413, 0.8076, 0.9618], ["O", 0.0271, 0.4983, 0.9596], ["Sc", 0.1646, 0.6623, 0.9367], ["O", 0.8041, 0.0582, 0.7861], ["Sc", 0.2261, 0.0553, 0.8342], ["Ti", 0.7693, 0.3622, 0.7591], ["O", 0.0364, 0.5017, 0.6381], ["O", 0.6361, 0.8059, 0.6373], ["O", 0.8175, 0.3668, 0.7953], ["Sc", 0.8046, 0.4895, 0.825], ["Ti", 0.1475, 0.5794, 0.8668], ["Sc", 0.1564, 0.0813, 0.7772], ["O", 0.8235, 0.3566, 0.9073], ["O", 0.8116, 0.2331, 0.7382], ["O", 0.5803, 0.2372, 0.7513], ["O", 0.6643, 0.5114, 0.7938], ["Ti", 0.6976, 0.7125, 0.9343], ["O", 0.8363, 0.5382, 0.7479], ["Sc", 0.5892, 0.0671, 0.7269], ["O", 0.0089, 0.9803, 0.6408], ["O", 0.432, 0.3776, 0.7529], ["Ti", 0.6601, 0.6844, 0.6591], ["O", 0.2478, 0.5034, 0.7271], ["O", 0.538, 0.5057, 0.6421], ["O", 0.8594, 0.9589, 0.8562], ["Sc", 0.8499, 0.5485, 0.8896], ["O", 0.5361, 0.519, 0.9591], ["O", 0.1924, 0.1948, 0.8626], ["O", 0.5483, 0.6981, 0.6866], ["Sc", 0.4841, 0.8251, 0.6641], ["O", 0.2411, 0.1146, 0.7367], ["O", 0.1449, 0.3109, 0.961], ["Ti", 0.9024, 0.1397, 0.7524], ["O", 0.9478, 0.6894, 0.805], ["O", 0.7709, 0.6332, 0.8557], ["O", 0.446, 0.4147, 0.8611], ["Sc", 0.2162, 0.8953, 0.8885], ["O", 0.1136, 0.7857, 0.6415], ["Sc", 0.9693, 0.3202, 0.9341], ["O", 0.0316, 0.0091, 0.8122], ["O", 0.8423, 0.1908, 0.9601], ["Ti", 0.1493, 0.6507, 0.6585], ["O", 0.0459, 0.0107, 0.9624], ["Ti", 0.4873, 0.8255, 0.9441], ["Ti", 0.9755, 0.8384, 0.6626], ["Sc", 0.8414, 0.7006, 0.7694], ["O", 0.3231, 0.309, 0.9159], ["O", 0.3646, 0.8315, 0.9159], ["O", 0.5097, 0.7208, 0.853], ["O", 0.19, 0.7547, 0.7447], ["Ti", 0.2061, 0.6369, 0.7178], ["O", 0.1362, 0.8086, 0.9615], ["Ti", 0.0139, 0.8479, 0.94], ["O", 0.5197, 0.9775, 0.9622], ["O", 0.6395, 0.6898, 0.755], ["O", 0.0904, 0.2225, 0.7579], ["O", 0.6185, 0.0576, 0.8813], ["Sc", 0.9008, 0.8144, 0.8336], ["O", 0.3145, 0.7539, 0.6899], ["Sc", 0.4864, 0.3109, 0.6625], ["O", 0.6352, 0.9882, 0.6914], ["Ti", 0.662, 0.2369, 0.8883], ["O", 0.0661, 0.2787, 0.8242], ["O", 0.6319, 0.3308, 0.9613], ["O", 0.6705, 0.5644, 0.9096], ["O", 0.062, 0.5696, 0.6933], ["O", 0.249, 0.5095, 0.8488], ["Sc", 0.2614, 0.3348, 0.7297], ["O", 0.5617, 0.2147, 0.6946], ["Sc", 0.912, 0.0874, 0.8231], ["O", 0.5258, 0.2674, 0.9065], ["Sc", 0.1487, 0.773, 0.7878], ["O", 0.1276, 0.5243, 0.9035], ["O", 0.514, 0.9929, 0.6402], ["Sc", 0.6718, 0.1568, 0.661], ["O", 0.0758, 0.8974, 0.8606], ["Ti", 0.1644, 0.185, 0.9396], ["O", 0.8281, 0.6874, 0.6402], ["O", 0.1468, 0.0033, 0.9151], ["Sc", 0.9963, 0.0136, 0.888], ["Sc", 0.5899, 0.6115, 0.873], ["O", 0.237, 0.6771, 0.8074], ["O", 0.3188, 0.6842, 0.6387], ["Ti", 0.1817, 0.9166, 0.7282], ["Ti", 0.2418, 0.3373, 0.8331], ["O", 0.2471, 0.971, 0.7979], ["O", 0.352, 0.0832, 0.8687], ["O", 0.8635, 0.8464, 0.9156], ["O", 0.3862, 0.3119, 0.6998], ["Ti", 0.4406, 0.2115, 0.7246], ["O", 0.0356, 0.7211, 0.911], ["O", 0.6451, 0.3055, 0.6402], ["O", 0.7023, 0.3577, 0.8591], ["O", 0.335, 0.6829, 0.962], ["O", 0.2829, 0.2312, 0.8085], ["Ti", 0.5051, 0.3493, 0.9422], ["Ti", 0.6657, 0.8593, 0.7789], ["O", 0.5215, 0.8104, 0.8006], ["O", 0.974, 0.5511, 0.8563], ["O", 0.0442, 0.8701, 0.7579], ["O", 0.8697, 0.9917, 0.7328], ["Ti", 0.3774, 0.6582, 0.8209], ["Sc", 0.69, 0.8509, 0.7131], ["O", 0.6024, 0.9112, 0.7454], ["O", 0.0302, 0.1749, 0.9142], ["O", 0.095, 0.8756, 0.6949]]}, "definitions": "The barrier for holes is the channel's valence edge less the insulator's, and that for electrons is the insulator's conduction edge less the channel's. By our own rule, the glass's valence edge passes over one filled level for every 20 anions, which in oxides usually puts it 0.2 to 0.7 eV under the highest, and with nitrogen can put it further. Its conduction edge passes over up to as many empty levels that are spread over fewer than ten atoms.", "run_times": ["r²SCAN and HSE06 on the channel's crystal (4 atoms): 11 s on 16 vCPUs (Intel Xeon).", "melt, quench and vibrations of the glass with PET-MAD, 6 runs (110 atoms): 2,311 to 3,301 s each on 4 vCPUs (AMD EPYC).", "r²SCAN relaxation of the glass in the DFT code, 6 runs (110 atoms): 186 to 826 s each on 16 vCPUs (AMD EPYC, Intel Xeon).", "levels of the glass in the DFT code, once with HSE06 and twice with dielectric-dependent PBE0, 6 runs (110 atoms): 238 to 871 s each on 16 vCPUs (AMD EPYC, Intel Xeon).", "melt and quench of the insulator on the channel with PET-MAD, 10 runs (287 atoms): 750 to 1,687 s each on 16 vCPUs (AMD EPYC, Intel Xeon).", "r²SCAN relaxation of the stack in the DFT code, 10 runs (377 atoms): 358 to 1,179 s each on 16 vCPUs (AMD EPYC, Intel Xeon)."]}